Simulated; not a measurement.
{"formula": "Ba2Au2SnAs", "space_group": "P-6m2", "property": "Bader charges", "method": {"name": "r²SCAN, with Bader's analysis of the density", "program": "our DFT code", "known_error": "In our tests on over 100 crystals, our DFT code's and VASP's mean charges of an element differed by 0.01 e in the median, and by about 0.3 e at most, in perchlorates, where our DFT code's match a calculation with all the electrons."}, "notes": ["Sites are numbered by element in the order of the structure's list, and are given only where an element's atoms differ by 0.05 e or more.", "A Bader charge is not an oxidation state: in a salt it's usually smaller, and in an alloy it also counts how the atoms share the space.", "Our own script averages the atoms' charges, and gives any maximum of the density on a bond between two like atoms of a non-metal or metalloid to those atoms.", "Electrons between the atoms, as in an electride, count as an atom's unless the density has a maximum there.", "The values leave out spin–orbit coupling."], "caution": "The crystal's structure or ground state is in some doubt; see the notes after the results.", "structure": {"cell": {"a": 4.651, "c": 9.561}, "sites": [["Ba", "2g", 0, 0, 0.2355], ["Au", "1c", "1/3", "2/3", 0], ["Au", "1f", "2/3", "1/3", 0.5], ["Sn", "1d", "1/3", "2/3", 0.5], ["As", "1e", "2/3", "1/3", 0]], "relaxed_in": "r²SCAN", "starting_structure": "a calculated one from the Open Quantum Materials Database"}, "values": {"mean_charges_e": {"Ba": 1.36, "Au": -0.85, "Sn": -0.25, "As": -0.78}, "charges_of_unlike_sites_e": {"Au1": -0.64, "Au2": -1.06}, "mean_basin_volumes_Å3": {"Ba": 27.9, "Au": 30.8, "Sn": 32.4, "As": 29.4}}, "ground_state": {"method": "r²SCAN", "program": "our DFT code", "energy_above_hull_meV_per_atom": 23, "magnetic_order": "ferromagnetic", "kind_of_order_is_decided_in_this_method": false}, "notes_on_the_results": {"notes": ["The remaining notes are on the crystal's structure and ground state.", "The magnetic order is undecided, since no order with opposed spins was tried. DFT often gives a metal weak moments that the real one lacks, so this one's may not be real."]}, "run_times": {"this_property": ["Our DFT code, r²SCAN single point with Bader charges (6 atoms, 726 k-points, spin-polarised): 85 s on 4 vCPUs (AMD EPYC)."]}}